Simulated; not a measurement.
{"formula": "Sr3Mg2Cu2As4", "space_group": "P-3m1", "property": "refractive index and optical absorption", "method": {"name": "r²SCAN by independent particles, moved to HSE06's gap, without excitons, local fields, phonons or spin–orbit coupling", "program": "dft", "known_error": "In our tests on 54 crystals with direct gaps over 1.2 eV, it missed the refractive index measured below the gap by 3% on average, while Abbe numbers were about a quarter too high, and absorption near the edge was often only half the measured."}, "notes": ["The onsets share the error of HSE06's gap. In our tests on 80 compounds of Cu or Ag, HSE06 missed the measured gap by 0.35 eV on average, and was usually too narrow."], "caution": "Some of these results are doubtful; see the notes after them.", "values": {"refractive_index_at_long_wavelengths": 3.03, "electronic_permittivity": 9.18, "refractive_index_at_589_nm": 3.5, "refractive_index_at_589_nm_by_polarisation": {"across c": 3.6, "along c": 3.3}, "birefringence_at_long_wavelengths": 0.284, "birefringence_at_589_nm": 0.305, "abbe_number": null, "onset_of_direct_absorption_at_1_per_μm_eV": 1.29, "onset_above_band_gap_eV": 0.29, "onset_of_direct_absorption_at_10_per_μm_eV": 2.48, "direct_absorption_at_589_nm_per_μm": 7.0, "efficiency_of_an_ideal_solar_cell_0.5_μm_thick_by_direct_absorption_percent": 22.8}, "structure": {"cell": {"a": 4.317, "c": 15.979}, "sites": [["Sr", "1a", 0, 0, 0], ["Sr", "2c", 0, 0, 0.265], ["Mg", "2d", "1/3", "2/3", 0.4405], ["Cu", "2d", "1/3", "2/3", 0.867], ["As", "2d", "1/3", "2/3", 0.1325], ["As", "2d", "1/3", "2/3", 0.6113]], "relaxed_in": "r²SCAN", "starting_structure": "a calculated one from the Alexandria database"}, "ground_state": {"method": "r²SCAN", "program": "dft", "energy_above_hull_meV_per_atom": 7, "magnetic_order": "none"}, "notes_on_the_results": {"notes": ["Every transition is moved up by 0.37 eV, which makes the least direct gap 1.25 eV, as in HSE06. The band gap in HSE06 is 1.00 eV, and without phonons nothing is absorbed between the two.", "The transition across r²SCAN's least direct gap, at Γ, is allowed: its Kane energy 2|p|²/m is 6.53 eV, as a mean over polarisations (9.8 across c and 0.00 along c). That is summed over the 2 transitions within about 0.03 eV of the lowest.", "Some polarisation reaches 1 per μm at 1.27 eV, and at 2.47 eV all of them do, a spread of 1.20 eV. By axis, it is first reached at 1.27 eV across c and 2.47 eV along c.", "Up to 8 eV, the mean ε₂, smoothed, has a peak of 14 at 3.0 eV.", "Light of 589 nm lies above the direct gap, so the index there is the real part of a complex one, which we haven't tested and which can change fast with the wavelength. The mean index rises by 0.5986 from 656 to 486 nm, for an Abbe number of 4.2, which doesn't count, since the crystal absorbs at or near those wavelengths.", "Sunlight (AM1.5G) offers 48.3 mA/cm² above the band gap of 1.00 eV, of which a film 500 nm thick on a mirror, with no reflection at its front, absorbs 35.4 by direct transitions. With only the radiative loss of a perfect absorber with that gap, a film's efficiency would be 22.8%.", "The remaining notes are on the crystal's structure and ground state.", "At its size, the gap in r²SCAN is typically 20 to 40% too narrow, by our tests, and can be under half the real one."]}, "run_times": {"this_property": ["HSE06 single point with band energies, 2 runs (11 atoms, 98 k-points): 44 s (bands at 1 k-point) and 45 s (bands at 2 k-points) on 16 vCPUs (AMD EPYC).", "r²SCAN single point with independent-particle optics, 2 runs (11 atoms, 192 k-points): 31 s (1 k-point for the optics, 32 empty bands) and 22 min (64 empty bands) on 4 vCPUs (AMD EPYC).", "Together these used 1.9 vCPU-hours."]}}